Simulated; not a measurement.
{"material": "amorphous Si₆₀La₂₄B₁₆ oxide", "nominal_atomic_percent": {"B": 5.71, "La": 8.57, "O": 64.29, "Si": 21.43}, "how_its_cells_were_made": "The learned potential PET-MAD-S 1.6 cooled 6 melts of about 98 atoms (starting temperature 4000 to 4500 K) at 110 to 120 K/ps, with its pressure corrected to DFT's, to 45% of their starting temperature, and then to 300 K in a few ps. VASP, in r²SCAN+rVV10 without spin, then relaxed each glass's atoms and volume at 0 K. Springs kept the hot anions from pairing. So fast a quench leaves more disorder than a real glass has, and the composition may really crystallise or unmix.", "cell": "Number 6 of 6. One cell's values scatter about the glass's.", "atoms_in_the_cell": {"B": 6, "La": 8, "O": 63, "Si": 21}, "structure": {"method": "A learned potential's quench, last relaxed in r²SCAN+rVV10 by our DFT code.", "cubic_cell_side_angstrom": 11.235, "positions_angstrom": {"B": [[9.24, 3.87, 0.39], [0.72, 0.91, 2.33], [1.63, 6.31, 9.01], [9.59, 6.67, 8.23], [8.83, 1.62, 1.15], [5.99, 4.96, 2.89]], "La": [[3.85, 10.52, 3.21], [6.81, 8.01, 2.53], [10.9, 10.8, 11.2], [3.72, 8.58, 10.31], [6.24, 0.42, 0.47], [8.61, 0.67, 4.22], [6.53, 8.46, 7.33], [8.48, 0.07, 8.45]], "O": [[10.98, 3.08, 7.84], [4.72, 3.3, 5.82], [7.17, 1.89, 9.03], [9.84, 9.29, 9.91], [6.56, 1.57, 4.76], [6.69, 4.64, 8.99], [1.69, 9.51, 3.57], [8.49, 7.34, 8.7], [2.95, 3.26, 7.9], [2.62, 1.67, 10.05], [3.43, 5.79, 2.53], [4.75, 5.52, 7.61], [7.29, 9.4, 9.67], [6.24, 10.73, 7.61], [3.91, 0.64, 1.05], [8.22, 9.52, 4.12], [1.41, 5.23, 0.99], [3.96, 9.54, 7.92], [2.79, 5.18, 6.08], [8.78, 0.71, 0.11], [5.97, 10.22, 2.07], [5.76, 3.69, 3.39], [4.22, 8.22, 3.26], [6.22, 6.06, 3.59], [2.17, 2.75, 5.44], [1.53, 1.1, 3.45], [4.02, 0.97, 7.89], [8.89, 6.97, 2.53], [8.46, 3.69, 10.53], [3.66, 3.7, 0.99], [4.45, 10.09, 5.42], [11.0, 5.19, 6.19], [9.59, 2.8, 1.15], [5.62, 7.27, 9.17], [2.59, 6.9, 8.21], [10.62, 0.82, 9.21], [7.95, 1.42, 2.18], [8.41, 7.51, 0.1], [4.01, 1.85, 3.82], [9.98, 0.95, 6.68], [1.91, 9.44, 6.21], [5.97, 5.02, 1.46], [9.64, 5.32, 8.38], [1.32, 1.15, 1.06], [1.43, 1.1, 7.67], [8.52, 9.47, 6.68], [1.52, 6.96, 10.22], [5.93, 3.04, 10.97], [4.85, 10.69, 9.95], [10.94, 7.35, 0.84], [4.78, 7.58, 0.86], [10.68, 9.65, 5.09], [4.0, 7.65, 6.22], [9.37, 7.33, 5.34], [4.57, 5.21, 10.36], [10.7, 0.46, 2.37], [9.67, 5.13, 0.69], [2.29, 7.74, 1.26], [0.77, 7.43, 5.15], [0.97, 5.21, 8.67], [10.61, 7.32, 7.55], [2.03, 3.61, 3.0], [2.12, 10.41, 10.87]], "Si": [[9.2, 8.97, 5.29], [5.38, 2.6, 4.5], [3.22, 3.62, 6.34], [0.97, 9.06, 4.89], [10.98, 4.64, 7.74], [2.62, 0.65, 0.11], [5.46, 5.67, 9.07], [2.44, 2.35, 3.91], [4.84, 10.92, 8.35], [2.7, 1.73, 8.43], [8.51, 8.41, 9.98], [1.17, 6.77, 0.58], [9.45, 6.68, 1.11], [10.78, 6.78, 5.97], [3.5, 6.31, 6.97], [2.62, 4.57, 1.87], [3.72, 7.33, 2.06], [11.07, 1.45, 7.77], [3.5, 9.24, 6.34], [7.11, 3.28, 9.79], [5.05, 4.26, 0.37]]}}, "density": {"method": "The volume that VASP's r²SCAN+rVV10 gave after the learned potential's quench.", "known_error": "It was 4% from the measured density (root mean square) in 45 oxide glasses and dense films.", "g_per_cm3": 3.25}, "thermal_conductivity": {"method": "Calculated by the harmonic theory of Allen and Feldman, in r²SCAN+rVV10 without spin, by our plane-wave PAW DFT code. That relaxed the cell's atoms again at its volume, to 0.003 eV/Å, and found its force constants by perturbation theory, at 500 eV and Γ. They were interpolated to 4×4×4 wavevectors, with the long-ranged forces of the Born charges. A mode's diffusivity sums its couplings to the others by the heat flux, and we gave that sum's delta function a Gaussian's standard deviation of 1.4 meV, which is four spacings of the lower half of the modes. The modes have Bose–Einstein statistics, and the structure is frozen at every temperature. Anharmonicity, the long free paths of sound waves, any electrons' heat and a film's interfaces are left out.", "known_error": "It usually reads low, and it failed its check on films. For about 55 bulk oxide glasses at room temperature, it gave a median 0.8 of the measured value, and 0.65 to 1.1 for eight in ten. About a quarter of those were measured as diffusivities, which we multiplied by our own heat capacities. For 19 oxide and nitride films the median was 0.8 too, but that range was 0.5 to 1.6, and it predicted the changes between one laboratory's films no better than assuming none. In–Zn and In–Ga–Zn oxides read 0.45 to 0.75, and no oxide of Hf or Zr could be checked. Other temperatures are nearly unchecked, and the cold values can be much lower still, as Si₃N₄'s was at 100 K.", "cautions": ["Some of these results are doubtful; see the notes after them."], "at_300_k_w_per_m_k": 0.577, "along_x_y_and_z_at_300_k_w_per_m_k": [0.565, 0.622, 0.544], "by_temperature_w_per_m_k": {"100 K": 0.332, "150 K": 0.428, "200 K": 0.493, "250 K": 0.541, "300 K": 0.577, "400 K": 0.628, "500 K": 0.66, "600 K": 0.682}, "notes_on_the_results": {"cautions": ["In this cell, some interpolated modes away from Γ are imaginary, and are left out."]}}, "dielectric_response": {"method": "Perturbation theory in r²SCAN+rVV10 by our DFT code, on a shifted 2×2×2 mesh, with the ions' part from the harmonic modes at Γ. One soft mode can dominate that part in a cell.", "known_error": "These weren't themselves checked against measurements. In 356 oxide cells both constants were a median 2% above those of a method in VASP, whose static constant erred by about 25% against measured oxides. That one was 1.6 to 1.8 times too high for five of nine films with much La or Zr, and only 0.4 to 0.6 of the four highest measured constants, those of Nb₂O₅, SrTa₂O₆, LaLuO₃ and a bismuth borate.", "electronic_dielectric_constant": 2.61, "static_dielectric_constant": 7.45, "mean_born_charges_e": {"B": 2.26, "La": 3.79, "O": -1.77, "Si": 3.22}}, "run_times": ["r²SCAN+rVV10 relaxation, perturbation theory with a field and Allen–Feldman sums in our DFT code (98 atoms): 326 s on 16 vCPUs (AMD EPYC)."]}